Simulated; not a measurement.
{"material": "amorphous Sn₀.₈B₀.₂O₁.₃₈N₀.₃₅ on 4H-SiC", "family": "amorphous insulators on GaN and silicon carbide", "design": {"channel": "4H-SiC", "host": "Sn", "guest": "B", "share": 0.2, "nitrogen": 0.2}, "what": "one periodic stack of amorphous Sn₀.₈B₀.₂O₁.₃₈N₀.₃₅ and 4H-SiC(0001), with two interfaces", "formula": "Sn32B8C120H24N16O64Si120", "method": "Quenched from the melt with the learned potential PET-MAD, and partly relaxed in r²SCAN with the channel's inner planes held. The barriers use this stack's line-up, HSE06 edges for the channel, and dielectric-dependent PBE0 edges for the vibrating glass. The channel is two mirrored halves, whose backs are capped with hydrogen and face each other across a gap.", "check_against_measurements": {"summary": "Barriers for holes were compared with 18 photoemission values from three groups, mostly of simple oxides on GaN. A change of insulator within one group's values was 0.63 eV off, against 1.03 eV for predicting no change, but among the metal oxides alone it was hardly better than predicting no change. Barriers for electrons failed the same check (1.6 eV off, no better than no change), and oxynitrides, the interface's own dipole and the other properties are unchecked.", "properties": {"barrier for holes": {"bar": "missed, with an error in a change of 0.63 eV, where 0.5 was allowed and predicting no change gives 1.03", "least_change_taken_as_resolved": "0.65 eV"}}, "failed": {"barrier for electrons": "an error in a change of 1.63 eV, against a bar of 0.50 and 1.60 for predicting no change"}}, "caveats": ["By our own rule, a cell is partly crystallised if its cations' strongest Bragg peak is over half a perfect crystal's. Glassy ones have 0.15 to 0.4 of it, and some lie between.", "The hybrid's gaps of these glasses can miss those of real films by about 2 eV either way. Silica's is 9.9 eV against a measured 8.9 (Afanas'ev and Stesmans, 2000), and MgO's barriers on GaN are 2.3 eV for holes and 0.1 for electrons, against a measured 1.2 and 2.8 (Supardan and colleagues, 2019)."], "caution": "Some of these results are doubtful; see the notes after them.", "quench_ps": 14.1, "partly_crystallised": false, "strongest_bragg_peak_of_the_cations": 0.249, "barriers_ev": {"electrons": -1.456, "holes": 0.73}, "r2scan_gap_at_one_k_point_ev": 0.613, "largest_force_left_ev_angstrom": 0.048, "structure_from_learned_potential": {"lattice_angstrom": [[9.228, 5.328, 0.0], [-9.228, 5.328, 0.0], [0.0, 0.0, 46.451]], "sites_fractional": [["Si", 0.9984, 0.5003, 0.5901], ["Si", 0.1651, 0.8347, 0.5913], ["Si", 0.9983, 0.0026, 0.5912], ["Si", 0.1652, 0.3338, 0.5893], ["Si", 0.3297, 0.6678, 0.592], ["Si", 0.3342, 0.1721, 0.5897], ["Si", 0.5015, 0.5038, 0.5894], ["Si", 0.6655, 0.835, 0.5901], ["Si", 0.4991, 0.0021, 0.5897], ["Si", 0.6667, 0.3363, 0.5897], ["Si", 0.8333, 0.6671, 0.5909], ["Si", 0.83, 0.1637, 0.59], ["C", 0.1661, 0.6684, 0.5767], ["C", 0.3326, 0.0029, 0.5773], ["C", 0.1667, 0.1682, 0.5762], ["C", 0.3325, 0.5023, 0.577], ["C", 0.497, 0.8339, 0.577], ["C", 0.5002, 0.3365, 0.5757], ["C", 0.6671, 0.6689, 0.5766], ["C", 0.832, 0.0001, 0.576], ["C", 0.6659, 0.1678, 0.5764], ["C", 0.8326, 0.5003, 0.5759], ["C", 0.9997, 0.836, 0.5771], ["C", 0.9976, 0.3318, 0.5768], ["Si", 0.1667, 0.6672, 0.5363], ["Si", 0.3328, 0.0002, 0.5362], ["Si", 0.1666, 0.1666, 0.5359], ["Si", 0.3331, 0.5007, 0.5361], ["Si", 0.499, 0.8332, 0.5362], ["Si", 0.5001, 0.334, 0.5356], ["Si", 0.6671, 0.6671, 0.5361], ["Si", 0.8332, 0.9998, 0.5359], ["Si", 0.6668, 0.1669, 0.5359], ["Si", 0.8333, 0.5002, 0.5359], ["Si", 0.9998, 0.8337, 0.5365], ["Si", 0.9993, 0.3328, 0.536], ["C", 0.1667, 0.5, 0.5223], ["C", 0.3333, 0.8333, 0.5223], ["C", 0.1667, 1.0, 0.5223], ["C", 0.3333, 0.3333, 0.5223], ["C", 0.5, 0.6667, 0.5223], ["C", 0.5, 0.1667, 0.5223], ["C", 0.6667, 0.5, 0.5223], ["C", 0.8333, 0.8333, 0.5223], ["C", 0.6667, 1.0, 0.5223], ["C", 0.8333, 0.3333, 0.5223], ["C", 0.0, 0.6667, 0.5223], ["C", 0.0, 0.1667, 0.5223], ["Si", 0.1667, 0.5, 0.4816], ["Si", 0.3333, 0.8333, 0.4816], ["Si", 0.1667, 1.0, 0.4816], ["Si", 0.3333, 0.3333, 0.4816], ["Si", 0.5, 0.6667, 0.4816], ["Si", 0.5, 0.1667, 0.4816], ["Si", 0.6667, 0.5, 0.4816], ["Si", 0.8333, 0.8333, 0.4816], ["Si", 0.6667, 1.0, 0.4816], ["Si", 0.8333, 0.3333, 0.4816], ["Si", 0.0, 0.6667, 0.4816], ["Si", 0.0, 0.1667, 0.4816], ["C", 0.1667, 0.6667, 0.468], ["C", 0.3333, 0.0, 0.468], ["C", 0.1667, 0.1667, 0.468], ["C", 0.3333, 0.5, 0.468], ["C", 0.5, 0.8333, 0.468], ["C", 0.5, 0.3333, 0.468], ["C", 0.6667, 0.6667, 0.468], ["C", 0.8333, 0.0, 0.468], ["C", 0.6667, 0.1667, 0.468], ["C", 0.8333, 0.5, 0.468], ["C", 0.0, 0.8333, 0.468], ["C", 0.0, 0.3333, 0.468], ["Si", 0.1667, 0.6667, 0.4273], ["Si", 0.3333, 0.0, 0.4273], ["Si", 0.1667, 0.1667, 0.4273], ["Si", 0.3333, 0.5, 0.4273], ["Si", 0.5, 0.8333, 0.4273], ["Si", 0.5, 0.3333, 0.4273], ["Si", 0.6667, 0.6667, 0.4273], ["Si", 0.8333, 0.0, 0.4273], ["Si", 0.6667, 0.1667, 0.4273], ["Si", 0.8333, 0.5, 0.4273], ["Si", 0.0, 0.8333, 0.4273], ["Si", 0.0, 0.3333, 0.4273], ["C", 1.0, 0.5, 0.4139], ["C", 0.1667, 0.8333, 0.4139], ["C", 0.0, 0.0, 0.4139], ["C", 0.1667, 0.3333, 0.4139], ["C", 0.3333, 0.6667, 0.4139], ["C", 0.3333, 0.1667, 0.4139], ["C", 0.5, 0.5, 0.4139], ["C", 0.6667, 0.8333, 0.4139], ["C", 0.5, 1.0, 0.4139], ["C", 0.6667, 0.3333, 0.4139], ["C", 0.8333, 0.6667, 0.4139], ["C", 0.8333, 0.1667, 0.4139], ["Si", 1.0, 0.5, 0.3731], ["Si", 0.1667, 0.8333, 0.3731], ["Si", 0.0, 0.0, 0.3731], ["Si", 0.1667, 0.3333, 0.3731], ["Si", 0.3333, 0.6667, 0.3731], ["Si", 0.3333, 0.1667, 0.3731], ["Si", 0.5, 0.5, 0.3731], ["Si", 0.6667, 0.8333, 0.3731], ["Si", 0.5, 1.0, 0.3731], ["Si", 0.6667, 0.3333, 0.3731], ["Si", 0.8333, 0.6667, 0.3731], ["Si", 0.8333, 0.1667, 0.3731], ["C", 0.1667, 0.6667, 0.3596], ["C", 0.3333, 0.0, 0.3596], ["C", 0.1667, 0.1667, 0.3596], ["C", 0.3333, 0.5, 0.3596], ["C", 0.5, 0.8333, 0.3596], ["C", 0.5, 0.3333, 0.3596], ["C", 0.6667, 0.6667, 0.3596], ["C", 0.8333, 0.0, 0.3596], ["C", 0.6667, 0.1667, 0.3596], ["C", 0.8333, 0.5, 0.3596], ["C", 0.0, 0.8333, 0.3596], ["C", 0.0, 0.3333, 0.3596], ["H", 0.1667, 0.6667, 0.3365], ["H", 0.3333, 0.0, 0.3365], ["H", 0.1667, 0.1667, 0.3365], ["H", 0.3333, 0.5, 0.3365], ["H", 0.5, 0.8333, 0.3365], ["H", 0.5, 0.3333, 0.3365], ["H", 0.6667, 0.6667, 0.3365], ["H", 0.8333, 0.0, 0.3365], ["H", 0.6667, 0.1667, 0.3365], ["H", 0.8333, 0.5, 0.3365], ["H", 0.0, 0.8333, 0.3365], ["H", 0.0, 0.3333, 0.3365], ["Si", 0.0012, 0.5073, 0.9994], ["Si", 0.1639, 0.8295, 0.9993], ["Si", 0.9941, 0.0009, 0.9991], ["Si", 0.1701, 0.3468, 0.9992], ["Si", 0.3359, 0.6654, 0.9997], ["Si", 0.3266, 0.1671, 0.9976], ["Si", 0.5033, 0.4973, 0.9983], ["Si", 0.6653, 0.8334, 0.0025], ["Si", 0.501, 0.0006, 0.9986], ["Si", 0.6658, 0.3308, 0.0008], ["Si", 0.8312, 0.6666, 0.0012], ["Si", 0.8345, 0.1677, 0.9997], ["C", 0.1693, 0.6679, 0.0139], ["C", 0.3311, 0.0009, 0.0113], ["C", 0.1622, 0.1702, 0.0118], ["C", 0.3388, 0.502, 0.0137], ["C", 0.4983, 0.8343, 0.0137], ["C", 0.4962, 0.3291, 0.0131], ["C", 0.6651, 0.6656, 0.0142], ["C", 0.832, 0.0007, 0.0146], ["C", 0.6664, 0.1647, 0.0135], ["C", 0.8326, 0.5009, 0.014], ["C", 0.9999, 0.836, 0.0131], ["C", 0.9992, 0.3383, 0.0131], ["Si", 0.1672, 0.6667, 0.0541], ["Si", 0.3331, 0.0005, 0.0531], ["Si", 0.1659, 0.1675, 0.0532], ["Si", 0.3345, 0.5002, 0.0539], ["Si", 0.4992, 0.8335, 0.0542], ["Si", 0.4985, 0.3322, 0.0537], ["Si", 0.6659, 0.6658, 0.0544], ["Si", 0.8336, 0.0004, 0.0545], ["Si", 0.6666, 0.1659, 0.0539], ["Si", 0.8334, 0.5001, 0.0542], ["Si", 0.0002, 0.8342, 0.0539], ["Si", 0.9999, 0.3345, 0.0537], ["C", 0.1667, 0.5, 0.0676], ["C", 0.3333, 0.8333, 0.0676], ["C", 0.1667, 1.0, 0.0676], ["C", 0.3333, 0.3333, 0.0676], ["C", 0.5, 0.6667, 0.0676], ["C", 0.5, 0.1667, 0.0676], ["C", 0.6667, 0.5, 0.0676], ["C", 0.8333, 0.8333, 0.0676], ["C", 0.6667, 1.0, 0.0676], ["C", 0.8333, 0.3333, 0.0676], ["C", 0.0, 0.6667, 0.0676], ["C", 0.0, 0.1667, 0.0676], ["Si", 0.1667, 0.5, 0.1084], ["Si", 0.3333, 0.8333, 0.1084], ["Si", 0.1667, 1.0, 0.1084], ["Si", 0.3333, 0.3333, 0.1084], ["Si", 0.5, 0.6667, 0.1084], ["Si", 0.5, 0.1667, 0.1084], ["Si", 0.6667, 0.5, 0.1084], ["Si", 0.8333, 0.8333, 0.1084], ["Si", 0.6667, 1.0, 0.1084], ["Si", 0.8333, 0.3333, 0.1084], ["Si", 0.0, 0.6667, 0.1084], ["Si", 0.0, 0.1667, 0.1084], ["C", 0.1667, 0.6667, 0.122], ["C", 0.3333, 0.0, 0.122], ["C", 0.1667, 0.1667, 0.122], ["C", 0.3333, 0.5, 0.122], ["C", 0.5, 0.8333, 0.122], ["C", 0.5, 0.3333, 0.122], ["C", 0.6667, 0.6667, 0.122], ["C", 0.8333, 0.0, 0.122], ["C", 0.6667, 0.1667, 0.122], ["C", 0.8333, 0.5, 0.122], ["C", 0.0, 0.8333, 0.122], ["C", 0.0, 0.3333, 0.122], ["Si", 0.1667, 0.6667, 0.1626], ["Si", 0.3333, 0.0, 0.1626], ["Si", 0.1667, 0.1667, 0.1626], ["Si", 0.3333, 0.5, 0.1626], ["Si", 0.5, 0.8333, 0.1626], ["Si", 0.5, 0.3333, 0.1626], ["Si", 0.6667, 0.6667, 0.1626], ["Si", 0.8333, 0.0, 0.1626], ["Si", 0.6667, 0.1667, 0.1626], ["Si", 0.8333, 0.5, 0.1626], ["Si", 0.0, 0.8333, 0.1626], ["Si", 0.0, 0.3333, 0.1626], ["C", 1.0, 0.5, 0.1761], ["C", 0.1667, 0.8333, 0.1761], ["C", 0.0, 0.0, 0.1761], ["C", 0.1667, 0.3333, 0.1761], ["C", 0.3333, 0.6667, 0.1761], ["C", 0.3333, 0.1667, 0.1761], ["C", 0.5, 0.5, 0.1761], ["C", 0.6667, 0.8333, 0.1761], ["C", 0.5, 1.0, 0.1761], ["C", 0.6667, 0.3333, 0.1761], ["C", 0.8333, 0.6667, 0.1761], ["C", 0.8333, 0.1667, 0.1761], ["Si", 1.0, 0.5, 0.2168], ["Si", 0.1667, 0.8333, 0.2168], ["Si", 0.0, 0.0, 0.2168], ["Si", 0.1667, 0.3333, 0.2168], ["Si", 0.3333, 0.6667, 0.2168], ["Si", 0.3333, 0.1667, 0.2168], ["Si", 0.5, 0.5, 0.2168], ["Si", 0.6667, 0.8333, 0.2168], ["Si", 0.5, 1.0, 0.2168], ["Si", 0.6667, 0.3333, 0.2168], ["Si", 0.8333, 0.6667, 0.2168], ["Si", 0.8333, 0.1667, 0.2168], ["C", 0.1667, 0.6667, 0.2304], ["C", 0.3333, 0.0, 0.2304], ["C", 0.1667, 0.1667, 0.2304], ["C", 0.3333, 0.5, 0.2304], ["C", 0.5, 0.8333, 0.2304], ["C", 0.5, 0.3333, 0.2304], ["C", 0.6667, 0.6667, 0.2304], ["C", 0.8333, 0.0, 0.2304], ["C", 0.6667, 0.1667, 0.2304], ["C", 0.8333, 0.5, 0.2304], ["C", 0.0, 0.8333, 0.2304], ["C", 0.0, 0.3333, 0.2304], ["H", 0.1667, 0.6667, 0.2534], ["H", 0.3333, 0.0, 0.2534], ["H", 0.1667, 0.1667, 0.2534], ["H", 0.3333, 0.5, 0.2534], ["H", 0.5, 0.8333, 0.2534], ["H", 0.5, 0.3333, 0.2534], ["H", 0.6667, 0.6667, 0.2534], ["H", 0.8333, 0.0, 0.2534], ["H", 0.6667, 0.1667, 0.2534], ["H", 0.8333, 0.5, 0.2534], ["H", 0.0, 0.8333, 0.2534], ["H", 0.0, 0.3333, 0.2534], ["N", 0.8408, 0.6628, 0.6268], ["O", 0.1749, 0.1822, 0.6707], ["O", 0.6541, 0.8268, 0.914], ["O", 0.0141, 0.3891, 0.8085], ["O", 0.8444, 0.1644, 0.9651], ["O", 0.3964, 0.0292, 0.8088], ["B", 0.321, 0.6644, 0.6572], ["N", 0.4398, 0.253, 0.917], ["N", 0.1842, 0.1986, 0.9182], ["O", 0.9718, 0.9978, 0.9634], ["B", 0.98, 0.7423, 0.9044], ["N", 0.0505, 0.1055, 0.7919], ["Sn", 0.8147, 0.3216, 0.6956], ["O", 0.6871, 0.1338, 0.9065], ["N", 0.3914, 0.8795, 0.9081], ["Sn", 0.3348, 0.3649, 0.6519], ["Sn", 0.0137, 0.6588, 0.6494], ["O", 0.8209, 0.1481, 0.6256], ["B", 0.7995, 0.2764, 0.9108], ["Sn", 0.6758, 0.8395, 0.8217], ["Sn", 0.2742, 0.3678, 0.8896], ["O", 0.8201, 0.997, 0.6741], ["O", 0.9518, 0.6999, 0.8761], ["O", 0.4277, 0.0396, 0.8602], ["O", 0.7718, 0.1807, 0.7848], ["O", 0.0005, 0.4977, 0.6245], ["O", 0.1644, 0.3305, 0.625], ["N", 0.304, 0.1959, 0.7545], ["O", 0.6332, 0.8685, 0.7204], ["Sn", 0.145, 0.4859, 0.7021], ["O", 0.6984, 0.6118, 0.9161], ["O", 0.0076, 0.5414, 0.9646], ["O", 0.6566, 0.3339, 0.6247], ["N", 0.1512, 0.8505, 0.7739], ["O", 0.0266, 0.6704, 0.9218], ["O", 0.6536, 0.1496, 0.6723], ["Sn", 0.4939, 0.8281, 0.94], ["Sn", 0.4098, 0.2962, 0.7932], ["Sn", 0.614, 0.6719, 0.8841], ["O", 0.5126, 0.3675, 0.6706], ["O", 0.3017, 0.1602, 0.9624], ["O", 0.1874, 0.8608, 0.7161], ["B", 0.2741, 0.5155, 0.9477], ["O", 0.8905, 0.5869, 0.775], ["Sn", 0.3754, 0.8191, 0.8673], ["N", 0.3588, 0.4574, 0.7988], ["O", 0.9869, 0.8013, 0.6756], ["O", 0.4638, 0.4836, 0.8711], ["Sn", 0.8313, 0.8879, 0.7096], ["Sn", 0.1611, 0.985, 0.6816], ["O", 0.8516, 0.7405, 0.736], ["Sn", 0.5052, 0.1827, 0.651], ["Sn", 0.3022, 0.0122, 0.7457], ["Sn", 0.351, 0.8308, 0.7943], ["O", 0.7076, 0.2153, 0.7326], ["O", 0.8256, 0.4969, 0.6748], ["Sn", 0.8077, 0.8092, 0.941], ["B", 0.9155, 0.7693, 0.8558], ["O", 0.2324, 0.6206, 0.7811], ["N", 0.9683, 0.4873, 0.7278], ["Sn", 0.2194, 0.506, 0.8229], ["Sn", 0.6864, 0.5536, 0.6555], ["O", 0.5425, 0.777, 0.857], ["Sn", 0.9898, 0.1688, 0.6522], ["Sn", 0.639, 0.9672, 0.6522], ["Sn", 0.0259, 0.6965, 0.7407], ["Sn", 0.0149, 0.899, 0.797], ["Sn", 0.4905, 0.1027, 0.9042], ["N", 0.619, 0.3907, 0.7779], ["O", 0.6635, 0.8322, 0.967], ["O", 0.9619, 0.856, 0.9127], ["O", 0.7651, 0.3838, 0.9108], ["N", 0.5585, 0.849, 0.7883], ["O", 0.8275, 0.6661, 0.966], ["O", 0.1662, 0.8332, 0.6261], ["N", 0.9865, 0.3086, 0.6819], ["O", 0.1852, 0.6512, 0.6705], ["O", 0.5044, 0.9915, 0.9636], ["B", 0.3036, 0.2012, 0.9341], ["O", 0.5298, 0.5866, 0.7413], ["O", 0.5173, 0.4881, 0.9637], ["O", 0.789, 0.7755, 0.794], ["O", 0.6784, 0.6928, 0.6852], ["O", 0.3986, 0.2199, 0.8336], ["O", 0.7724, 0.7442, 0.8533], ["O", 0.1705, 0.3674, 0.7376], ["O", 0.021, 0.8605, 0.8377], ["O", 0.8104, 0.0304, 0.8384], ["O", 0.1599, 0.3667, 0.8562], ["O", 0.503, 0.5068, 0.625], ["Sn", 0.701, 0.6019, 0.766], ["O", 0.9389, 0.2969, 0.9121], ["Sn", 0.0169, 0.2132, 0.9401], ["Sn", 0.662, 0.0094, 0.7545], ["N", 0.3435, 0.6539, 0.9628], ["O", 0.3041, 0.5254, 0.9183], ["O", 0.1426, 0.8036, 0.9643], ["O", 0.0529, 0.0175, 0.7153], ["O", 0.3682, 0.0647, 0.6815], ["Sn", 0.8028, 0.3688, 0.7659], ["B", 0.4067, 0.0965, 0.8342], ["B", 0.0566, 0.6722, 0.9504], ["O", 0.8668, 0.0492, 0.7419], ["O", 0.6697, 0.3216, 0.9665], ["O", 0.0018, 0.0225, 0.6256], ["O", 0.4472, 0.9579, 0.7548], ["N", 0.2633, 0.714, 0.8334], ["N", 0.1775, 0.382, 0.9632], ["Sn", 0.3365, 0.5356, 0.7603], ["O", 0.3187, 0.6447, 0.7257], ["N", 0.3289, 0.53, 0.6739], ["Sn", 0.0914, 0.1604, 0.7484], ["O", 0.346, 0.1897, 0.6253], ["Sn", 0.4939, 0.6771, 0.7018], ["Sn", 0.6308, 0.4224, 0.9357], ["Sn", 0.9285, 0.181, 0.8111], ["O", 0.6582, 0.835, 0.6248], ["O", 0.5055, 0.0132, 0.6256], ["O", 0.326, 0.6644, 0.6267], ["O", 0.4575, 0.7967, 0.67]]}, "structure_after_r2scan": {"lattice_angstrom": [[9.228, 5.328, 0.0], [-9.228, 5.328, 0.0], [0.0, 0.0, 46.451]], "sites_fractional": [["Si", 0.999, 0.498, 0.5899], ["Si", 0.1661, 0.8339, 0.5915], ["Si", 0.9995, 0.0006, 0.5907], ["Si", 0.166, 0.3323, 0.589], ["Si", 0.331, 0.6661, 0.5916], ["Si", 0.3347, 0.1698, 0.5893], ["Si", 0.502, 0.5019, 0.5889], ["Si", 0.6663, 0.8328, 0.5898], ["Si", 0.4997, 0.0001, 0.5894], ["Si", 0.6674, 0.3348, 0.5893], ["Si", 0.8347, 0.6656, 0.5906], ["Si", 0.8308, 0.1621, 0.5897], ["C", 0.1667, 0.6673, 0.5771], ["C", 0.3331, 0.0009, 0.5775], ["C", 0.1674, 0.1667, 0.5763], ["C", 0.3332, 0.5008, 0.5771], ["C", 0.4978, 0.8325, 0.577], ["C", 0.5007, 0.3347, 0.5758], ["C", 0.6679, 0.6672, 0.5767], ["C", 0.8328, 0.9986, 0.5761], ["C", 0.6665, 0.1665, 0.5766], ["C", 0.8334, 0.499, 0.5759], ["C", 0.0009, 0.8344, 0.5773], ["C", 0.9983, 0.3303, 0.5769], ["Si", 0.1667, 0.6671, 0.5363], ["Si", 0.3328, 0.9997, 0.5361], ["Si", 0.1668, 0.1664, 0.5357], ["Si", 0.3332, 0.5003, 0.5359], ["Si", 0.4992, 0.833, 0.5361], ["Si", 0.5002, 0.3337, 0.5355], ["Si", 0.6673, 0.6668, 0.5359], ["Si", 0.8334, 0.9995, 0.5358], ["Si", 0.667, 0.1667, 0.5358], ["Si", 0.8333, 0.4998, 0.5357], ["Si", 0.0, 0.8334, 0.5363], ["Si", 0.9994, 0.3325, 0.5359], ["C", 0.1667, 0.5, 0.5223], ["C", 0.3333, 0.8333, 0.5223], ["C", 0.1667, 1.0, 0.5223], ["C", 0.3333, 0.3333, 0.5223], ["C", 0.5, 0.6667, 0.5223], ["C", 0.5, 0.1667, 0.5223], ["C", 0.6667, 0.5, 0.5223], ["C", 0.8333, 0.8333, 0.5223], ["C", 0.6667, 1.0, 0.5223], ["C", 0.8333, 0.3333, 0.5223], ["C", 0.0, 0.6667, 0.5223], ["C", 0.0, 0.1667, 0.5223], ["Si", 0.1667, 0.5, 0.4816], ["Si", 0.3333, 0.8333, 0.4816], ["Si", 0.1667, 1.0, 0.4816], ["Si", 0.3333, 0.3333, 0.4816], ["Si", 0.5, 0.6667, 0.4816], ["Si", 0.5, 0.1667, 0.4816], ["Si", 0.6667, 0.5, 0.4816], ["Si", 0.8333, 0.8333, 0.4816], ["Si", 0.6667, 1.0, 0.4816], ["Si", 0.8333, 0.3333, 0.4816], ["Si", 0.0, 0.6667, 0.4816], ["Si", 0.0, 0.1667, 0.4816], ["C", 0.1667, 0.6667, 0.468], ["C", 0.3333, 0.0, 0.468], ["C", 0.1667, 0.1667, 0.468], ["C", 0.3333, 0.5, 0.468], ["C", 0.5, 0.8333, 0.468], ["C", 0.5, 0.3333, 0.468], ["C", 0.6667, 0.6667, 0.468], ["C", 0.8333, 0.0, 0.468], ["C", 0.6667, 0.1667, 0.468], ["C", 0.8333, 0.5, 0.468], ["C", 0.0, 0.8333, 0.468], ["C", 0.0, 0.3333, 0.468], ["Si", 0.1667, 0.6667, 0.4273], ["Si", 0.3333, 0.0, 0.4273], ["Si", 0.1667, 0.1667, 0.4273], ["Si", 0.3333, 0.5, 0.4273], ["Si", 0.5, 0.8333, 0.4273], ["Si", 0.5, 0.3333, 0.4273], ["Si", 0.6667, 0.6667, 0.4273], ["Si", 0.8333, 0.0, 0.4273], ["Si", 0.6667, 0.1667, 0.4273], ["Si", 0.8333, 0.5, 0.4273], ["Si", 0.0, 0.8333, 0.4273], ["Si", 0.0, 0.3333, 0.4273], ["C", 1.0, 0.5, 0.4139], ["C", 0.1667, 0.8333, 0.4139], ["C", 0.0, 0.0, 0.4139], ["C", 0.1667, 0.3333, 0.4139], ["C", 0.3333, 0.6667, 0.4139], ["C", 0.3333, 0.1667, 0.4139], ["C", 0.5, 0.5, 0.4139], ["C", 0.6667, 0.8333, 0.4139], ["C", 0.5, 1.0, 0.4139], ["C", 0.6667, 0.3333, 0.4139], ["C", 0.8333, 0.6667, 0.4139], ["C", 0.8333, 0.1667, 0.4139], ["Si", 1.0, 0.5, 0.3731], ["Si", 0.1667, 0.8333, 0.3731], ["Si", 0.0, 0.0, 0.3731], ["Si", 0.1667, 0.3333, 0.3731], ["Si", 0.3333, 0.6667, 0.3731], ["Si", 0.3333, 0.1667, 0.3731], ["Si", 0.5, 0.5, 0.3731], ["Si", 0.6667, 0.8333, 0.3731], ["Si", 0.5, 1.0, 0.3731], ["Si", 0.6667, 0.3333, 0.3731], ["Si", 0.8333, 0.6667, 0.3731], ["Si", 0.8333, 0.1667, 0.3731], ["C", 0.1667, 0.6667, 0.3596], ["C", 0.3333, 0.0, 0.3596], ["C", 0.1667, 0.1667, 0.3596], ["C", 0.3333, 0.5, 0.3596], ["C", 0.5, 0.8333, 0.3596], ["C", 0.5, 0.3333, 0.3596], ["C", 0.6667, 0.6667, 0.3596], ["C", 0.8333, 0.0, 0.3596], ["C", 0.6667, 0.1667, 0.3596], ["C", 0.8333, 0.5, 0.3596], ["C", 0.0, 0.8333, 0.3596], ["C", 0.0, 0.3333, 0.3596], ["H", 0.1667, 0.6667, 0.3365], ["H", 0.3333, 0.0, 0.3365], ["H", 0.1667, 0.1667, 0.3365], ["H", 0.3333, 0.5, 0.3365], ["H", 0.5, 0.8333, 0.3365], ["H", 0.5, 0.3333, 0.3365], ["H", 0.6667, 0.6667, 0.3365], ["H", 0.8333, 0.0, 0.3365], ["H", 0.6667, 0.1667, 0.3365], ["H", 0.8333, 0.5, 0.3365], ["H", 0.0, 0.8333, 0.3365], ["H", 0.0, 0.3333, 0.3365], ["Si", 0.0009, 0.5057, 0.9999], ["Si", 0.1645, 0.8286, 0.9997], ["Si", 0.9952, 0.9998, 0.9994], ["Si", 0.1705, 0.3453, 0.9998], ["Si", 0.3352, 0.6636, 0.0002], ["Si", 0.3279, 0.1661, 0.998], ["Si", 0.504, 0.4965, 0.9986], ["Si", 0.6662, 0.8328, 0.0027], ["Si", 0.5016, 1.0, 0.9986], ["Si", 0.666, 0.3292, 0.0012], ["Si", 0.8313, 0.6649, 0.0014], ["Si", 0.8351, 0.1669, 0.9998], ["C", 0.1693, 0.6668, 0.014], ["C", 0.3319, 1.0, 0.0111], ["C", 0.1634, 0.1692, 0.0118], ["C", 0.3394, 0.5011, 0.0138], ["C", 0.4988, 0.8335, 0.0135], ["C", 0.4969, 0.3285, 0.0131], ["C", 0.6657, 0.6651, 0.0141], ["C", 0.8328, 0.9999, 0.0144], ["C", 0.6668, 0.1635, 0.0134], ["C", 0.8323, 0.4995, 0.014], ["C", 0.0002, 0.8346, 0.0129], ["C", 0.9996, 0.3371, 0.0131], ["Si", 0.1673, 0.6664, 0.0542], ["Si", 0.3333, 0.0002, 0.0532], ["Si", 0.1659, 0.1672, 0.0534], ["Si", 0.3347, 0.5, 0.0541], ["Si", 0.4993, 0.8334, 0.0542], ["Si", 0.4986, 0.3321, 0.0538], ["Si", 0.6659, 0.6657, 0.0545], ["Si", 0.8336, 0.0003, 0.0546], ["Si", 0.6666, 0.1656, 0.054], ["Si", 0.8333, 0.4998, 0.0544], ["Si", 0.0001, 0.8339, 0.054], ["Si", 0.9997, 0.3343, 0.0539], ["C", 0.1667, 0.5, 0.0676], ["C", 0.3333, 0.8333, 0.0676], ["C", 0.1667, 1.0, 0.0676], ["C", 0.3333, 0.3333, 0.0676], ["C", 0.5, 0.6667, 0.0676], ["C", 0.5, 0.1667, 0.0676], ["C", 0.6667, 0.5, 0.0676], ["C", 0.8333, 0.8333, 0.0676], ["C", 0.6667, 1.0, 0.0676], ["C", 0.8333, 0.3333, 0.0676], ["C", 0.0, 0.6667, 0.0676], ["C", 0.0, 0.1667, 0.0676], ["Si", 0.1667, 0.5, 0.1084], ["Si", 0.3333, 0.8333, 0.1084], ["Si", 0.1667, 1.0, 0.1084], ["Si", 0.3333, 0.3333, 0.1084], ["Si", 0.5, 0.6667, 0.1084], ["Si", 0.5, 0.1667, 0.1084], ["Si", 0.6667, 0.5, 0.1084], ["Si", 0.8333, 0.8333, 0.1084], ["Si", 0.6667, 1.0, 0.1084], ["Si", 0.8333, 0.3333, 0.1084], ["Si", 0.0, 0.6667, 0.1084], ["Si", 0.0, 0.1667, 0.1084], ["C", 0.1667, 0.6667, 0.122], ["C", 0.3333, 0.0, 0.122], ["C", 0.1667, 0.1667, 0.122], ["C", 0.3333, 0.5, 0.122], ["C", 0.5, 0.8333, 0.122], ["C", 0.5, 0.3333, 0.122], ["C", 0.6667, 0.6667, 0.122], ["C", 0.8333, 0.0, 0.122], ["C", 0.6667, 0.1667, 0.122], ["C", 0.8333, 0.5, 0.122], ["C", 0.0, 0.8333, 0.122], ["C", 0.0, 0.3333, 0.122], ["Si", 0.1667, 0.6667, 0.1626], ["Si", 0.3333, 0.0, 0.1626], ["Si", 0.1667, 0.1667, 0.1626], ["Si", 0.3333, 0.5, 0.1626], ["Si", 0.5, 0.8333, 0.1626], ["Si", 0.5, 0.3333, 0.1626], ["Si", 0.6667, 0.6667, 0.1626], ["Si", 0.8333, 0.0, 0.1626], ["Si", 0.6667, 0.1667, 0.1626], ["Si", 0.8333, 0.5, 0.1626], ["Si", 0.0, 0.8333, 0.1626], ["Si", 0.0, 0.3333, 0.1626], ["C", 1.0, 0.5, 0.1761], ["C", 0.1667, 0.8333, 0.1761], ["C", 0.0, 0.0, 0.1761], ["C", 0.1667, 0.3333, 0.1761], ["C", 0.3333, 0.6667, 0.1761], ["C", 0.3333, 0.1667, 0.1761], ["C", 0.5, 0.5, 0.1761], ["C", 0.6667, 0.8333, 0.1761], ["C", 0.5, 1.0, 0.1761], ["C", 0.6667, 0.3333, 0.1761], ["C", 0.8333, 0.6667, 0.1761], ["C", 0.8333, 0.1667, 0.1761], ["Si", 1.0, 0.5, 0.2168], ["Si", 0.1667, 0.8333, 0.2168], ["Si", 0.0, 0.0, 0.2168], ["Si", 0.1667, 0.3333, 0.2168], ["Si", 0.3333, 0.6667, 0.2168], ["Si", 0.3333, 0.1667, 0.2168], ["Si", 0.5, 0.5, 0.2168], ["Si", 0.6667, 0.8333, 0.2168], ["Si", 0.5, 1.0, 0.2168], ["Si", 0.6667, 0.3333, 0.2168], ["Si", 0.8333, 0.6667, 0.2168], ["Si", 0.8333, 0.1667, 0.2168], ["C", 0.1667, 0.6667, 0.2304], ["C", 0.3333, 0.0, 0.2304], ["C", 0.1667, 0.1667, 0.2304], ["C", 0.3333, 0.5, 0.2304], ["C", 0.5, 0.8333, 0.2304], ["C", 0.5, 0.3333, 0.2304], ["C", 0.6667, 0.6667, 0.2304], ["C", 0.8333, 0.0, 0.2304], ["C", 0.6667, 0.1667, 0.2304], ["C", 0.8333, 0.5, 0.2304], ["C", 0.0, 0.8333, 0.2304], ["C", 0.0, 0.3333, 0.2304], ["H", 0.1667, 0.6667, 0.2534], ["H", 0.3333, 0.0, 0.2534], ["H", 0.1667, 0.1667, 0.2534], ["H", 0.3333, 0.5, 0.2534], ["H", 0.5, 0.8333, 0.2534], ["H", 0.5, 0.3333, 0.2534], ["H", 0.6667, 0.6667, 0.2534], ["H", 0.8333, 0.0, 0.2534], ["H", 0.6667, 0.1667, 0.2534], ["H", 0.8333, 0.5, 0.2534], ["H", 0.0, 0.8333, 0.2534], ["H", 0.0, 0.3333, 0.2534], ["N", 0.8435, 0.6607, 0.627], ["O", 0.177, 0.1758, 0.6705], ["O", 0.658, 0.8233, 0.9142], ["O", 0.0449, 0.3932, 0.8064], ["O", 0.8456, 0.163, 0.965], ["O", 0.4074, 0.0237, 0.8084], ["B", 0.3231, 0.6596, 0.6566], ["N", 0.4443, 0.2515, 0.9173], ["N", 0.1882, 0.198, 0.9186], ["O", 0.974, 0.9962, 0.9631], ["B", 0.9852, 0.7411, 0.9045], ["N", 0.0689, 0.1, 0.7905], ["Sn", 0.8207, 0.3152, 0.6944], ["O", 0.6952, 0.1315, 0.9061], ["N", 0.3994, 0.8775, 0.9082], ["Sn", 0.3366, 0.3581, 0.6511], ["Sn", 0.0138, 0.6532, 0.6488], ["O", 0.822, 0.1446, 0.6257], ["B", 0.8064, 0.2746, 0.9111], ["Sn", 0.7031, 0.8453, 0.8219], ["Sn", 0.2777, 0.3652, 0.8901], ["O", 0.8239, 0.991, 0.6737], ["O", 0.9671, 0.7032, 0.8757], ["O", 0.4464, 0.0418, 0.8598], ["O", 0.7995, 0.1829, 0.7838], ["O", 0.9994, 0.4922, 0.6246], ["O", 0.1654, 0.3266, 0.625], ["N", 0.3158, 0.1824, 0.7528], ["O", 0.6454, 0.8594, 0.7203], ["Sn", 0.1518, 0.477, 0.701], ["O", 0.7033, 0.607, 0.9152], ["O", 0.0085, 0.5393, 0.9649], ["O", 0.6583, 0.3342, 0.6249], ["N", 0.1653, 0.8435, 0.7721], ["O", 0.0298, 0.6693, 0.9222], ["O", 0.6555, 0.1444, 0.6724], ["Sn", 0.496, 0.8228, 0.9408], ["Sn", 0.4232, 0.2844, 0.7912], ["Sn", 0.6249, 0.6735, 0.8839], ["O", 0.5131, 0.3596, 0.6706], ["O", 0.3055, 0.1586, 0.9625], ["O", 0.1962, 0.8462, 0.7139], ["B", 0.2743, 0.5124, 0.9478], ["O", 0.9029, 0.5792, 0.7743], ["Sn", 0.3999, 0.8279, 0.8671], ["N", 0.3729, 0.4459, 0.7972], ["O", 0.9864, 0.7958, 0.6762], ["O", 0.4607, 0.4954, 0.87], ["Sn", 0.8411, 0.8736, 0.7069], ["Sn", 0.1659, 0.9784, 0.6787], ["O", 0.8611, 0.7296, 0.7347], ["Sn", 0.5078, 0.1774, 0.6505], ["Sn", 0.3154, 0.0002, 0.7424], ["Sn", 0.3763, 0.8305, 0.7939], ["O", 0.7202, 0.2069, 0.732], ["O", 0.8272, 0.4901, 0.675], ["Sn", 0.8113, 0.8076, 0.9416], ["B", 0.929, 0.7685, 0.8551], ["O", 0.2608, 0.6225, 0.7812], ["N", 0.9767, 0.4789, 0.727], ["Sn", 0.246, 0.5059, 0.8232], ["Sn", 0.6851, 0.5405, 0.6537], ["O", 0.5702, 0.7928, 0.8567], ["Sn", 0.9922, 0.1627, 0.6511], ["Sn", 0.6424, 0.9628, 0.6514], ["Sn", 0.0371, 0.6888, 0.7396], ["Sn", 0.0321, 0.893, 0.7955], ["Sn", 0.4996, 0.1015, 0.9074], ["N", 0.6316, 0.3827, 0.7752], ["O", 0.6655, 0.8307, 0.9669], ["O", 0.9595, 0.8509, 0.912], ["O", 0.7678, 0.3791, 0.9119], ["N", 0.5866, 0.8583, 0.789], ["O", 0.8262, 0.6611, 0.9659], ["O", 0.1669, 0.8336, 0.6271], ["N", 0.991, 0.2994, 0.6816], ["O", 0.1868, 0.6435, 0.6702], ["O", 0.5055, 0.9896, 0.963], ["B", 0.307, 0.1989, 0.9344], ["O", 0.5406, 0.5798, 0.7408], ["O", 0.5191, 0.4881, 0.9636], ["O", 0.8048, 0.7697, 0.793], ["O", 0.681, 0.6815, 0.6843], ["O", 0.4234, 0.2219, 0.8322], ["O", 0.7848, 0.742, 0.8528], ["O", 0.1792, 0.3563, 0.7367], ["O", 0.0333, 0.8575, 0.8364], ["O", 0.8415, 0.0359, 0.8379], ["O", 0.1696, 0.3539, 0.8544], ["O", 0.5045, 0.5021, 0.625], ["Sn", 0.713, 0.5959, 0.765], ["O", 0.9455, 0.2947, 0.9119], ["Sn", 0.0197, 0.2104, 0.941], ["Sn", 0.6818, 0.006, 0.7537], ["N", 0.3433, 0.6503, 0.9629], ["O", 0.3039, 0.5221, 0.9182], ["O", 0.1451, 0.8021, 0.9645], ["O", 0.0638, 0.0045, 0.7143], ["O", 0.3724, 0.0618, 0.6818], ["Sn", 0.8162, 0.3628, 0.7645], ["B", 0.4258, 0.0955, 0.8338], ["B", 0.0595, 0.6705, 0.9509], ["O", 0.8806, 0.0392, 0.7405], ["O", 0.6684, 0.3163, 0.9667], ["O", 0.0047, 0.0161, 0.6256], ["O", 0.4643, 0.954, 0.7544], ["N", 0.2898, 0.7135, 0.8334], ["N", 0.179, 0.3798, 0.9634], ["Sn", 0.3457, 0.5229, 0.7591], ["O", 0.3255, 0.6343, 0.7254], ["N", 0.334, 0.5249, 0.6734], ["Sn", 0.1028, 0.1487, 0.7466], ["O", 0.3473, 0.1847, 0.6255], ["Sn", 0.5008, 0.6732, 0.7009], ["Sn", 0.6352, 0.4231, 0.9368], ["Sn", 0.9591, 0.1871, 0.811], ["O", 0.66, 0.8299, 0.6246], ["O", 0.5061, 0.0097, 0.6258], ["O", 0.3289, 0.6621, 0.6265], ["O", 0.4618, 0.7926, 0.6701]]}, "definitions": "The barrier for holes is the channel's valence edge less the insulator's, and that for electrons is the insulator's conduction edge less the channel's. By our own rule, the glass's valence edge passes over one filled level for every 20 anions, which in oxides usually puts it 0.2 to 0.7 eV under the highest, and with nitrogen can put it further. Its conduction edge passes over up to as many empty levels that are spread over fewer than ten atoms.", "notes_on_the_results": {"known_limit": "Against 12 measured cases on GaN and SiC, ten of this method's conduction edges were within about 0.8 eV, as often high as low. MgO's was about 3 eV too low, and that of an oxide of Al and Ti 1.5 eV too high. So a change in the barrier for electrons between insulators was no better than predicting none. "}, "run_times": ["r²SCAN and HSE06 on the channel's crystal (8 atoms): 8 s on 16 vCPUs (Intel Xeon).", "melt, quench and vibrations of the glass with PET-MAD, 6 runs (109 atoms): 1,621 to 2,051 s each on 4 vCPUs (Intel Xeon).", "r²SCAN relaxation of the glass in the DFT code, 6 runs (109 atoms): 328 to 994 s each on 16 vCPUs (AMD EPYC).", "levels of the glass in the DFT code, once with HSE06 and twice with dielectric-dependent PBE0, 5 runs (109 atoms): 245 to 490 s each on 16 vCPUs (AMD EPYC, Intel Xeon).", "melt and quench of the insulator on the channel with PET-MAD, 10 runs (288 atoms): 705 to 3,548 s each on 16 vCPUs (AMD EPYC, Intel Xeon).", "r²SCAN relaxation of the stack in the DFT code, 10 runs (384 atoms): 302 to 660 s each on 16 vCPUs (AMD EPYC, Intel Xeon)."]}